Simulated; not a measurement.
{"formula": "K3TlCl6", "space_group": "P2_1/c", "property": "relaxed structure and formation energy", "method": {"name": "r²SCAN+rVV10", "program": "dft"}, "notes": ["A learned potential took the relaxation's first steps, and DFT finished it. No distortion of lower symmetry was looked for, except any that an order of spins or orbitals brings, so the crystal may be unstable against one.", "The values with spin–orbit coupling rest on a further run, with no atom moved. All the others leave it out.", "The hull is built from a list of measured and predicted phases of these elements, in the same method. Most of those were relaxed by a learned potential and then loosely by DFT, which in a few left the potential's cell as it was.", "Without spin–orbit coupling, which lowers free atoms of Tl, Pb, Bi and Po, the cohesive energy is too high.", "A label such as K1 counts that element's sites, in the structure's order.", "The formation energy is relative to bcc K, hcp Tl and Cl₂ molecules.", "The gap of a halide in r²SCAN+rVV10 is typically 25 to 35% too narrow, by our tests."], "structure": {"cell": {"a": 7.176, "b": 7.871, "c": 12.504, "beta": 123.5}, "sites": [["K", "2a", 0, 0, 0], ["K", "4e", 0.2126, 0.0877, 0.7478], ["Tl", "2d", 0.5, 0, 0.5], ["Cl", "4e", 0.1471, 0.1696, 0.4448], ["Cl", "4e", 0.2699, 0.716, 0.4286], ["Cl", "4e", 0.4017, 0.0509, 0.2698]], "relaxed_in": "r²SCAN+rVV10", "before_relaxation": {"source": "a calculated one from the Open Quantum Materials Database", "space_group": "P2_1/c", "cell": {"a": 7.442, "b": 7.914, "c": 12.813, "beta": 124.46}, "sites": [["K", "2a", 0, 0, 0], ["K", "4e", 0.2151, 0.0751, 0.7437], ["Tl", "2d", 0.5, 0, 0.5], ["Cl", "4e", 0.1599, 0.1802, 0.4434], ["Cl", "4e", 0.2534, 0.7231, 0.4223], ["Cl", "4e", 0.4043, 0.0567, 0.2723]]}}, "values": {"formation_energy_eV_per_atom": -1.789, "energy_above_hull_meV_per_atom": 16, "cohesive_energy_eV_per_atom": 3.09, "band_gap_eV": 3.09, "gap_is_direct": false, "least_direct_gap_eV": 3.15, "density_g_per_cm3": 3.01, "volume_Å3_per_atom": 29.45, "magnetic_order": "none", "formation_energy_with_spin_orbit_eV_per_atom": -1.78, "band_gap_with_spin_orbit_eV": 3.09, "least_direct_gap_with_spin_orbit_eV": 3.16, "dimensions_of_bonding": 3, "is_polar": false, "nearest_neighbours_Å": {"Tl–Cl": 2.59, "K–Cl": 3.02}, "neighbours": {"K1": "6 Cl (2 at 3.02, 2 at 3.03 and 2 at 3.06 Å) [KCl₆ octahedron, angles 84 to 96°]", "K2": "8 Cl at 3.09 to 3.82 Å [1 more Cl at 4.43 Å]", "Tl": "6 Cl (2 at 2.59, 2 at 2.60 and 2 at 2.63 Å) [TlCl₆ octahedron]", "Cl1": "1 Tl at 2.60 Å and 4 K at 3.03 to 3.61 Å", "Cl2": "1 Tl at 2.63 Å and 4 K (3 at 3.06 to 3.29 and 1 at 3.82 Å)", "Cl3": "1 Tl at 2.59 Å and 3 K (1 at 3.02, 1 at 3.09 and 1 at 3.10 Å)"}, "lowest_mixture_of_other_formulas": [{"formula": "KTlCl4", "space_group": "I4_1/a", "share_of_atoms": 0.6, "formation_energy_eV_per_atom": -1.424, "structure_is_from": "the Materials Project"}, {"formula": "KCl", "space_group": "Fm-3m", "share_of_atoms": 0.4, "formation_energy_eV_per_atom": -2.288, "structure_is_from": "the Materials Project"}], "energy_above_that_mixture_meV_per_atom": -20}, "notes_on_the_results": {"notes": ["The crystal lies 16 meV per atom above another structure of this formula, one built by analogy with a form of K₃YCl₆, in space group P2_1/c too but with its atoms arranged differently. That structure has a formation energy of −1.805 eV per atom and 28.6 Å³ per atom, and is listed with 40 atoms in its primitive cell. On its own mesh of k-points, that structure's gap is 2.8 eV in r²SCAN+rVV10.", "No moments survive from a start with parallel spins.", "The band gap is indirect, from the zone-boundary point k = (0.5, 0, 0) to Γ. The least direct gap lies at Γ. Here k is in the reciprocal axes of the conventional cell."], "on_the_method": {"known_error": "On compounds with a large volume per atom in our tests, it missed measured formation enthalpies by 0.06 eV per atom and volumes by 1.7% on average. Its competing phases and elements may have used any of our builds. Put on one zero, their energies agreed within 0.13 meV per atom in nine of ten, but about one magnetic run in fifty ended in another state."}}, "run_times": {"relaxation_and_ground_state": ["The learned potential PET-MAD, first guess at the structure, which DFT may not use (20 atoms): 18 s on 4 vCPUs (AMD EPYC).", "r²SCAN+rVV10 single point, 2 runs (20 atoms): 5 s (18 k-points, spin-polarised) and 7 s (72 k-points) on 16 vCPUs (AMD EPYC).", "r²SCAN+rVV10 single point (20 atoms, 12 k-points): 18 s on 4 vCPUs (Intel Xeon).", "r²SCAN+rVV10 relaxation (20 atoms, 18 k-points, 6 steps): 17 s on 16 vCPUs (Intel Xeon).", "r²SCAN+rVV10 single point with band energies, 2 runs (20 atoms, 24 k-points): 19 s (bands at 45 k-points) and 34 s (bands at 54 k-points) on 16 vCPUs (Intel Xeon).", "r²SCAN+rVV10+SOC single point with band energies (20 atoms, 12 k-points, bands at 13 k-points): 12 s on 16 vCPUs (AMD EPYC).", "Together these used 27 vCPU-minutes."]}}